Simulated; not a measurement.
{"material": "amorphous Y₀.₉Sc₀.₁O₁.₅ on 4H-SiC", "family": "amorphous insulators on GaN and silicon carbide", "design": {"channel": "4H-SiC", "host": "Y", "guest": "Sc", "share": 0.1, "nitrogen": 0}, "what": "one cell of amorphous Y₀.₉Sc₀.₁O₁.₅", "formula": "Sc4Y36O60", "method": "Quenched from the melt with the learned potential PET-MAD, which also gave the vibrations, and relaxed with its cell in r²SCAN (our DFT code). The gap with vibrations is from one snapshot, so its difference from the gap at rest is noisy. A gap is at Γ. It passes over one filled level for every 20 anions, and up to as many empty ones that are spread over fewer than ten atoms. The optical permittivity is from r²SCAN in VASP.", "check_against_measurements": {"summary": "Barriers for holes were compared with 18 photoemission values from three groups, mostly of simple oxides on GaN. A change of insulator within one group's values was 0.63 eV off, against 1.03 eV for predicting no change, but among the metal oxides alone it was hardly better than predicting no change. Barriers for electrons failed the same check (1.6 eV off, no better than no change), and oxynitrides, the interface's own dipole and the other properties are unchecked.", "properties": {"barrier for holes": {"bar": "missed, with an error in a change of 0.63 eV, where 0.5 was allowed and predicting no change gives 1.03", "least_change_taken_as_resolved": "0.65 eV"}}, "failed": {"barrier for electrons": "an error in a change of 1.63 eV, against a bar of 0.50 and 1.60 for predicting no change"}}, "known_limit": "Against 12 measured cases on GaN and SiC, ten of this method's conduction edges were within about 0.8 eV, as often high as low. MgO's was about 3 eV too low, and that of an oxide of Al and Ti 1.5 eV too high. So a change in the barrier for electrons between insulators was no better than predicting none.", "caveats": ["By our own rule, a cell is partly crystallised if its cations' strongest Bragg peak is over half a perfect crystal's. Glassy ones have 0.15 to 0.4 of it, and some lie between.", "The hybrid's gaps of these glasses can miss those of real films by about 2 eV either way. Silica's is 9.9 eV against a measured 8.9 (Afanas'ev and Stesmans, 2000), and MgO's barriers on GaN are 2.3 eV for holes and 0.1 for electrons, against a measured 1.2 and 2.8 (Supardan and colleagues, 2019)."], "quench_ps": 14.1, "partly_crystallised": false, "density_g_cm3": 4.825, "optical_permittivity_zz": 3.791, "gap_ev": {"r2scan": 4.059, "hse06": 5.076, "dielectric_dependent_pbe0": 5.939, "dielectric_dependent_pbe0_with_vibrations": 5.675}, "cations": {"Sc": {"anions_around": 5.75, "median_bond_angstrom": 2.086}, "Y": {"anions_around": 6.111, "median_bond_angstrom": 2.274}}, "largest_force_left_ev_angstrom": 0.032, "structure_from_learned_potential": {"lattice_angstrom": [[11.474, 0.0, 0.0], [0.0, 11.474, 0.0], [0.0, 0.0, 11.474]], "sites_fractional": [["Sc", 0.0939, 0.7701, 0.657], ["O", 0.704, 0.5816, 0.4962], ["O", 0.8873, 0.0224, 0.4723], ["Y", 0.7604, 0.3604, 0.2571], ["Y", 0.7645, 0.6385, 0.05], ["Y", 0.5945, 0.6102, 0.3308], ["Y", 0.8123, 0.0932, 0.0678], ["Y", 0.0991, 0.3993, 0.3142], ["O", 0.9274, 0.7378, 0.0254], ["O", 0.5058, 0.5159, 0.6497], ["O", 0.9996, 0.6478, 0.5712], ["Y", 0.031, 0.8785, 0.1236], ["O", 0.9205, 0.0193, 0.2042], ["Y", 0.503, 0.0952, 0.5837], ["O", 0.2733, 0.3489, 0.3932], ["Y", 0.2651, 0.3707, 0.9985], ["Y", 0.4269, 0.3315, 0.2752], ["O", 0.124, 0.8612, 0.505], ["Y", 0.4679, 0.588, 0.9722], ["Y", 0.0693, 0.6048, 0.9998], ["O", 0.0233, 0.3826, 0.5929], ["O", 0.213, 0.5681, 0.3606], ["Y", 0.7936, 0.9466, 0.6291], ["O", 0.1143, 0.4425, 0.891], ["Y", 0.6585, 0.6315, 0.6949], ["Y", 0.8838, 0.5075, 0.5232], ["O", 0.2474, 0.8492, 0.7383], ["O", 0.4612, 0.7443, 0.8396], ["Y", 0.1945, 0.2577, 0.5484], ["Y", 0.7992, 0.9242, 0.3204], ["Sc", 0.9239, 0.8179, 0.8616], ["O", 0.6043, 0.2493, 0.2066], ["Y", 0.3445, 0.517, 0.5014], ["O", 0.9604, 0.5222, 0.3508], ["Y", 0.9168, 0.212, 0.5416], ["Y", 0.0522, 0.0165, 0.373], ["O", 0.2714, 0.6481, 0.9985], ["Y", 0.1245, 0.505, 0.7113], ["O", 0.962, 0.8321, 0.313], ["O", 0.8348, 0.1188, 0.6964], ["Y", 0.2252, 0.9995, 0.6216], ["O", 0.5854, 0.25, 0.665], ["O", 0.2147, 0.0836, 0.454], ["O", 0.2386, 0.6378, 0.6244], ["O", 0.4671, 0.1777, 0.4055], ["Y", 0.0659, 0.6939, 0.383], ["Y", 0.3917, 0.7495, 0.6531], ["O", 0.1476, 0.926, 0.9712], ["O", 0.8511, 0.2316, 0.8991], ["O", 0.6794, 0.0134, 0.1882], ["O", 0.98, 0.908, 0.7192], ["O", 0.8825, 0.4947, 0.9823], ["Y", 0.5441, 0.8636, 0.1455], ["O", 0.3552, 0.1852, 0.1614], ["O", 0.3813, 0.4555, 0.1323], ["Y", 0.5349, 0.8484, 0.4496], ["Y", 0.2911, 0.622, 0.1937], ["O", 0.5898, 0.7918, 0.6263], ["O", 0.3996, 0.9299, 0.5613], ["O", 0.514, 0.4459, 0.3975], ["O", 0.6581, 0.7902, 0.307], ["O", 0.8723, 0.2669, 0.1487], ["O", 0.3808, 0.4562, 0.8817], ["O", 0.0411, 0.2268, 0.3985], ["O", 0.7834, 0.3301, 0.45], ["O", 0.6507, 0.0595, 0.9438], ["Y", 0.9859, 0.3319, 0.0119], ["O", 0.0537, 0.6863, 0.8191], ["Y", 0.5159, 0.1714, 0.025], ["Sc", 0.5939, 0.0995, 0.3157], ["O", 0.4404, 0.6832, 0.4499], ["Y", 0.2926, 0.8198, 0.9208], ["O", 0.0817, 0.1379, 0.656], ["Y", 0.609, 0.879, 0.8552], ["O", 0.1229, 0.7109, 0.1766], ["O", 0.7657, 0.4608, 0.6896], ["O", 0.4746, 0.9619, 0.2977], ["Y", 0.2402, 0.0787, 0.0329], ["O", 0.655, 0.0079, 0.457], ["O", 0.5996, 0.2881, 0.8954], ["Y", 0.9914, 0.0952, 0.8208], ["O", 0.4128, 0.9543, 0.0134], ["O", 0.651, 0.568, 0.9034], ["O", 0.6593, 0.7942, 0.0168], ["O", 0.9085, 0.9733, 0.9511], ["Y", 0.4215, 0.3201, 0.7611], ["O", 0.7698, 0.7956, 0.7792], ["O", 0.1052, 0.191, 0.9624], ["Sc", 0.6908, 0.1579, 0.798], ["O", 0.7023, 0.5285, 0.1952], ["O", 0.4699, 0.6868, 0.1651], ["Y", 0.3224, 0.0657, 0.3096], ["O", 0.1186, 0.4306, 0.1268], ["O", 0.3414, 0.1611, 0.6569], ["O", 0.36, 0.2132, 0.9246], ["Y", 0.7495, 0.4089, 0.8692], ["O", 0.6278, 0.015, 0.7153], ["O", 0.1734, 0.0011, 0.21], ["Y", 0.6256, 0.3996, 0.5496], ["O", 0.2752, 0.3992, 0.6478]]}, "structure_after_r2scan": {"lattice_angstrom": [[11.495, -0.203, -0.48], [-0.203, 11.556, 0.275], [-0.48, 0.275, 11.274]], "sites_fractional": [["Sc", 0.0765, 0.7822, 0.6635], ["O", 0.7066, 0.5834, 0.4905], ["O", 0.8837, 0.0218, 0.4599], ["Y", 0.7709, 0.3618, 0.2462], ["Y", 0.7821, 0.6346, 0.0562], ["Y", 0.5917, 0.6063, 0.3155], ["Y", 0.8105, 0.0823, 0.0701], ["Y", 0.0934, 0.4066, 0.3072], ["O", 0.9506, 0.7303, 0.0279], ["O", 0.5167, 0.4918, 0.6506], ["O", 0.01, 0.6437, 0.5641], ["Y", 0.0481, 0.8692, 0.1398], ["O", 0.9266, 0.9929, 0.2024], ["Y", 0.4999, 0.0892, 0.5893], ["O", 0.2787, 0.3533, 0.3923], ["Y", 0.2695, 0.3842, 0.9957], ["Y", 0.4287, 0.3267, 0.2785], ["O", 0.1134, 0.8798, 0.5094], ["Y", 0.4888, 0.589, 0.9921], ["Y", 0.0634, 0.5881, 0.9783], ["O", 0.0244, 0.3871, 0.5747], ["O", 0.1951, 0.5632, 0.3582], ["Y", 0.7873, 0.9564, 0.6254], ["O", 0.1106, 0.4425, 0.8746], ["Y", 0.6699, 0.6244, 0.6841], ["Y", 0.8839, 0.5111, 0.4994], ["O", 0.2376, 0.8499, 0.7488], ["O", 0.4564, 0.7618, 0.8714], ["Y", 0.2, 0.2596, 0.5453], ["Y", 0.8132, 0.8941, 0.3224], ["Sc", 0.9289, 0.8221, 0.8648], ["O", 0.6014, 0.2433, 0.2081], ["Y", 0.3554, 0.5145, 0.497], ["O", 0.9202, 0.4794, 0.317], ["Y", 0.9178, 0.2169, 0.5386], ["Y", 0.0475, 0.0518, 0.3615], ["O", 0.241, 0.659, 0.02], ["Y", 0.1304, 0.5071, 0.6909], ["O", 0.9532, 0.7792, 0.299], ["O", 0.8319, 0.1259, 0.6895], ["Y", 0.222, 0.0047, 0.6246], ["O", 0.5892, 0.2424, 0.6732], ["O", 0.2206, 0.0936, 0.4499], ["O", 0.25, 0.6441, 0.6037], ["O", 0.4765, 0.1693, 0.4071], ["Y", 0.1086, 0.7218, 0.4031], ["Y", 0.382, 0.7592, 0.6799], ["O", 0.1314, 0.9315, 0.9642], ["O", 0.8381, 0.2288, 0.8997], ["O", 0.6913, 0.0121, 0.2057], ["O", 0.9773, 0.9118, 0.7162], ["O", 0.8813, 0.4849, 0.9897], ["Y", 0.5528, 0.8753, 0.1408], ["O", 0.3512, 0.1865, 0.1653], ["O", 0.39, 0.4677, 0.138], ["Y", 0.5198, 0.8367, 0.446], ["Y", 0.3035, 0.6397, 0.2133], ["O", 0.5621, 0.7671, 0.6296], ["O", 0.3886, 0.9244, 0.5567], ["O", 0.5145, 0.4461, 0.4006], ["O", 0.6497, 0.7893, 0.3189], ["O", 0.8739, 0.2522, 0.1502], ["O", 0.3851, 0.4742, 0.8816], ["O", 0.0383, 0.2337, 0.395], ["O", 0.7748, 0.324, 0.4456], ["O", 0.6369, 0.0492, 0.9565], ["Y", 0.9832, 0.321, 0.0124], ["O", 0.0411, 0.6888, 0.8109], ["Y", 0.5095, 0.1673, 0.0329], ["Sc", 0.6059, 0.0936, 0.327], ["O", 0.428, 0.6714, 0.3919], ["Y", 0.2874, 0.8281, 0.9428], ["O", 0.082, 0.1378, 0.6515], ["Y", 0.6303, 0.8654, 0.8617], ["O", 0.1953, 0.7856, 0.2407], ["O", 0.7746, 0.4566, 0.6888], ["O", 0.4807, 0.9636, 0.2907], ["Y", 0.2335, 0.0884, 0.0318], ["O", 0.6453, 0.994, 0.4788], ["O", 0.5957, 0.2833, 0.9018], ["Y", 0.99, 0.0915, 0.8184], ["O", 0.3972, 0.9723, 0.0296], ["O", 0.659, 0.5762, 0.8971], ["O", 0.6829, 0.7926, 0.0388], ["O", 0.878, 0.9737, 0.9281], ["Y", 0.4288, 0.3299, 0.7662], ["O", 0.7728, 0.789, 0.7705], ["O", 0.094, 0.1928, 0.9543], ["Sc", 0.6903, 0.1517, 0.8064], ["O", 0.6784, 0.5235, 0.1728], ["O", 0.4721, 0.7019, 0.1472], ["Y", 0.3245, 0.0542, 0.3124], ["O", 0.1194, 0.4262, 0.1192], ["O", 0.3468, 0.162, 0.6605], ["O", 0.3522, 0.2302, 0.9279], ["Y", 0.7403, 0.4079, 0.87], ["O", 0.6312, 0.0049, 0.723], ["O", 0.1607, 0.0302, 0.2047], ["Y", 0.6337, 0.3874, 0.5507], ["O", 0.2764, 0.4032, 0.6454]]}, "run_times": ["r²SCAN and HSE06 on the channel's crystal in our DFT code (8 atoms): 8 s on 16 vCPUs (Intel Xeon).", "melt, quench and vibrations of the glass with PET-MAD, 6 runs (100 atoms): 819 to 1,998 s each on 4 vCPUs (AMD EPYC, Intel Xeon).", "r²SCAN relaxation of the glass in our DFT code, 6 runs (100 atoms): 170 to 833 s each on 16 vCPUs (AMD EPYC, Intel Xeon).", "levels of the glass in our DFT code, once with HSE06 and twice with dielectric-dependent PBE0, 6 runs (100 atoms): 193 to 390 s each on 16 vCPUs (AMD EPYC).", "melt and quench of the insulator on the channel with PET-MAD, 10 runs (275 atoms): 743 to 4,496 s each on 16 vCPUs (AMD EPYC, Intel Xeon).", "r²SCAN relaxation of the stack in our DFT code, 10 runs (371 atoms): 189 to 1,110 s each on 16 vCPUs (AMD EPYC, Intel Xeon)."]}